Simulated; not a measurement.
{"formula": "Ca2YPd2", "space_group": "P4/mbm", "property": "relaxed structure and formation energy", "method": {"name": "r²SCAN", "program": "dft", "known_error": "On alloys and other crystals with few anions or none in our tests, it missed measured formation enthalpies by 0.05 eV per atom and volumes by 1.5% on average. Its competing phases and elements may have used any of our builds. Put on one zero, their energies agreed within 0.13 meV per atom in nine of ten, but about one magnetic run in fifty ended in another state."}, "notes": ["A learned potential took the relaxation's first steps, and DFT finished it. No distortion of lower symmetry was looked for, except any that an order of spins or orbitals brings, so the crystal may be unstable against one.", "The hull is built from a list of measured and predicted phases of these elements, in the same method. Most of those were relaxed by a learned potential and then loosely by DFT, which in a few left the potential's cell as it was.", "In our tests the cohesive energies of 22 transition metals missed by 0.4 eV per atom on average, and a compound carries its elements' errors in proportion.", "The states at the Fermi level are averaged over about 0.1 eV.", "The formation energy is relative to fcc Ca, hcp Y (ferromagnetic in r²SCAN, unlike the real metal; the moments lower that metal by about 40 meV per Y atom) and fcc Pd (ferromagnetic in r²SCAN, unlike the real metal; the moments lower that metal by about 10 meV per Pd atom).", "Our list of phases has no other structure of this formula, so none was compared."], "values": {"formation_energy_eV_per_atom": -0.611, "energy_above_hull_meV_per_atom": 83, "cohesive_energy_eV_per_atom": 3.91, "band_gap_eV": 0.0, "states_at_fermi_level_per_eV_per_atom": 0.64, "unenhanced_sommerfeld_coefficient_mJ_per_K2_per_mol_of_atoms": 1.52, "density_g_per_cm3": 5.11, "volume_Å3_per_atom": 24.84, "magnetic_order": "none", "dimensions_of_bonding": 3, "is_polar": false, "nearest_neighbours_Å": {"Pd–Pd": 2.79, "Y–Pd": 2.93, "Ca–Pd": 3.1}, "neighbours": {"Ca": "6 Pd (2 at 3.10 and 4 at 3.14 Å), 1 Ca at 3.48 Å and 4 Y at 3.57 Å", "Y": "4 Pd at 2.93 Å and 8 Ca at 3.57 Å [distorted cuboctahedron]", "Pd": "1 Pd at 2.79 Å, 2 Y at 2.93 Å and 6 Ca (2 at 3.10 and 4 at 3.14 Å)"}, "lowest_mixture_of_other_formulas": [{"formula": "Ca7Pd3", "space_group": "Pnma", "share_of_atoms": 0.4, "formation_energy_eV_per_atom": -0.503, "structure_is_by_analogy": true}, {"formula": "YPd", "space_group": "Cmcm", "share_of_atoms": 0.4, "formation_energy_eV_per_atom": -0.921, "structure_is_from": "the Materials Project"}, {"formula": "Ca3Pd2", "space_group": "R-3", "share_of_atoms": 0.2, "formation_energy_eV_per_atom": -0.621, "structure_is_from": "the Materials Project"}], "energy_above_that_mixture_meV_per_atom": 83}, "structure": {"cell": {"a": 7.491, "c": 4.426}, "sites": [["Ca", "4g", 0.1642, 0.6642, 0], ["Y", "2b", 0, 0, 0.5], ["Pd", "4h", 0.3685, 0.8685, 0.5]], "relaxed_in": "r²SCAN", "before_relaxation": {"source": "a calculated one from the Open Quantum Materials Database", "space_group": "P4/mbm", "cell": {"a": 7.534, "c": 4.397}, "sites": [["Ca", "4g", 0.1643, 0.6643, 0], ["Y", "2b", 0, 0, 0.5], ["Pd", "4h", 0.3675, 0.8675, 0.5]]}}, "notes_on_the_results": {"notes": ["No lower state came from starting with parallel or opposed spins."]}, "run_times": {"relaxation_and_ground_state": ["The learned potential PET-MAD, first guess at the structure, which DFT may not use (10 atoms): 10 s on 4 vCPUs (AMD EPYC).", "r²SCAN single point, 9 runs: from 16 s (10 atoms, 128 k-points, light settings) to 80 s (20 atoms, 64 k-points, spin-polarised, light settings) on 4 vCPUs (Intel Xeon), summing to 5.6 min.", "r²SCAN single point (20 atoms, 64 k-points, spin-polarised, light settings): 15 s on 16 vCPUs (AMD EPYC).", "r²SCAN relaxation (10 atoms, 160 k-points, 4 steps): 7 s on 16 vCPUs (AMD EPYC).", "r²SCAN single point with band energies (10 atoms, 180 k-points, bands at 118 k-points): 9 s on 16 vCPUs (AMD EPYC).", "Together these used 31 vCPU-minutes."]}}